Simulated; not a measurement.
{"formula": "Cu2Au12Zn5", "space_group": "C2/m", "property": "relaxed structure and formation energy", "method": {"name": "r²SCAN", "program": "dft", "known_error": "On alloys and other crystals with few anions or none in our tests, it missed measured formation enthalpies by 0.05 eV per atom and volumes by 1.5% on average. Its competing phases and elements may have used any of our builds. Put on one zero, their energies agreed within 0.13 meV per atom in nine of ten, but about one magnetic run in fifty ended in another state."}, "notes": ["A learned potential took the relaxation's first steps, and DFT finished it. No distortion of lower symmetry was looked for, except any that an order of spins or orbitals brings, so the crystal may be unstable against one.", "The values with spin–orbit coupling rest on a further run, with no atom moved. All the others leave it out.", "The hull is built from a list of measured and predicted phases of these elements, in the same method. Most of those were relaxed by a learned potential and then loosely by DFT, which in a few left the potential's cell as it was.", "In our tests the cohesive energies of 22 transition metals missed by 0.4 eV per atom on average, and a compound carries its elements' errors in proportion.", "The states at the Fermi level are averaged over about 0.1 eV.", "A label such as Au1 counts that element's sites, in the structure's order.", "The formation energy is relative to fcc Cu, fcc Au and hcp Zn.", "Our list of phases has no other structure of this formula, so none was compared."], "values": {"formation_energy_eV_per_atom": -0.108, "energy_above_hull_meV_per_atom": 47, "cohesive_energy_eV_per_atom": 3.07, "band_gap_eV": 0.0, "states_at_fermi_level_per_eV_per_atom": 0.29, "unenhanced_sommerfeld_coefficient_mJ_per_K2_per_mol_of_atoms": 0.69, "density_g_per_cm3": 14.83, "volume_Å3_per_atom": 16.61, "magnetic_order": "none", "formation_energy_with_spin_orbit_eV_per_atom": -0.117, "band_gap_with_spin_orbit_eV": 0.0, "states_at_fermi_level_with_spin_orbit_per_eV_per_atom": 0.3, "dimensions_of_bonding": 3, "is_polar": false, "nearest_neighbours_Å": {"Cu–Au": 2.58, "Au–Zn": 2.6}, "neighbours": {"Cu": "6 Au (2 at 2.58, 2 at 2.60 and 2 at 2.65 Å), 1 Cu at 2.88 Å and 2 Zn at 3.14 Å", "Au1": "2 Cu at 2.58 Å, 3 Zn (1 at 2.60, 1 at 2.68 and 1 at 2.82 Å) and 6 Au (4 at 2.82 and 2 at 3.26 Å)", "Au2": "3 Zn (1 at 2.64, 1 at 2.70 and 1 at 3.00 Å), 2 Cu at 2.65 Å and 7 Au at 2.89 to 2.93 Å", "Au3": "4 Zn at 2.61 to 2.83 Å and 7 Au at 2.82 to 2.97 Å", "Au4": "1 Cu at 2.60 Å, 4 Zn at 2.71 to 2.83 Å and 6 Au at 2.82 to 3.26 Å", "Zn1": "6 Au (4 at 2.61 and 2 at 2.68 Å) and 2 Zn at 3.11 Å", "Zn2": "10 Au at 2.60 to 3.00 Å and 1 Zn at 3.11 Å", "Zn3": "9 Au at 2.64 to 2.83 Å and 2 Cu at 3.14 Å"}, "lowest_mixture_of_other_formulas": [{"formula": "Au3Zn", "space_group": "Cmce", "share_of_atoms": 0.474, "formation_energy_eV_per_atom": -0.149, "structure_is_from": "the Materials Project"}, {"formula": "CuAu2Zn", "space_group": "Fm-3m", "share_of_atoms": 0.421, "formation_energy_eV_per_atom": -0.153, "structure_is_from": "the Materials Project"}, {"formula": "Au5Zn3", "space_group": "Ibam", "share_of_atoms": 0.105, "formation_energy_eV_per_atom": -0.192, "structure_is_from": "the Materials Project"}], "energy_above_that_mixture_meV_per_atom": 47}, "structure": {"cell": {"a": 12.964, "b": 7.304, "c": 6.74, "beta": 98.6}, "sites": [["Cu", "4g", 0, 0.1968, 0], ["Au", "4i", 0.1328, 0, 0.8459], ["Au", "4i", 0.4589, 0, 0.7854], ["Au", "8j", 0.1077, 0.3005, 0.5811], ["Au", "8j", 0.187, 0.2004, 0.2046], ["Zn", "2c", 0, 0, 0.5], ["Zn", "4i", 0.2424, 0, 0.5531], ["Zn", "4i", 0.336, 0, 0.0636]], "relaxed_in": "r²SCAN", "before_relaxation": {"source": "a calculated one from the Alexandria database", "space_group": "C2/m", "cell": {"a": 13.146, "b": 7.367, "c": 6.865, "beta": 98.66}, "sites": [["Cu", "4g", 0, 0.1952, 0], ["Au", "4i", 0.135, 0, 0.8478], ["Au", "4i", 0.4589, 0, 0.7847], ["Au", "8j", 0.1073, 0.3012, 0.5833], ["Au", "8j", 0.1863, 0.2002, 0.2074], ["Zn", "2c", 0, 0, 0.5], ["Zn", "4i", 0.2424, 0, 0.5531], ["Zn", "4i", 0.3362, 0, 0.0629]]}}, "notes_on_the_results": {"notes": ["No lower state came from starting with parallel spins."]}, "run_times": {"relaxation_and_ground_state": ["The learned potential PET-MAD, first guess at the structure, which DFT may not use (19 atoms): 13 s on 4 vCPUs (Intel Xeon).", "r²SCAN single point (19 atoms, 36 k-points, spin-polarised): 50 s on 4 vCPUs (Intel Xeon).", "r²SCAN single point, 4 runs (19 atoms): from 13 s (120 k-points, light settings) to 39 s (336 k-points) on 16 vCPUs (Intel Xeon), summing to 1.7 min.", "r²SCAN relaxation, 2 runs (19 atoms): 34 s (135 k-points, 5 steps) and 54 s (336 k-points, 6 steps) on 16 vCPUs (Intel Xeon).", "r²SCAN single point with band energies (19 atoms, 160 k-points, bands at 206 k-points): 44 s on 16 vCPUs (Intel Xeon).", "r²SCAN single point with density of states (19 atoms, 64 k-points, 512-point k-mesh for the density of states): 29 s on 16 vCPUs (Intel Xeon).", "r²SCAN+SOC single point with density of states (19 atoms, 64 k-points, 512-point k-mesh for the density of states): 2.7 min on 16 vCPUs (Intel Xeon).", "Together these used 2.0 vCPU-hours."]}}